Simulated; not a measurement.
{"formula": "RbLaSeS", "space_group": "R3m", "property": "Bader charges", "method": {"name": "r²SCAN+rVV10, with Bader's analysis of the density", "program": "our DFT code", "known_error": "In our tests on over 100 crystals, our DFT code's and VASP's mean charges of an element differed by 0.01 e in the median, and by about 0.3 e at most, in perchlorates, where our DFT code's match a calculation with all the electrons."}, "notes": ["A Bader charge is not an oxidation state: in a salt it's usually smaller, and in an alloy it also counts how the atoms share the space.", "Our own script averages the atoms' charges, and gives any maximum of the density on a bond between two like atoms of a non-metal or metalloid to those atoms.", "The remaining notes are on the crystal's structure and ground state.", "The gap in r²SCAN+rVV10 is typically 20 to 30% too narrow, by our tests."], "structure": {"cell": {"a": 4.366, "c": 23.225}, "sites": [["Rb", "3a", 0, 0, 0], ["La", "3a", 0, 0, 0.495], ["Se", "3a", 0, 0, 0.2333], ["S", "3a", 0, 0, 0.7647]], "relaxed_in": "r²SCAN+rVV10", "starting_structure": "a calculated one from the Open Quantum Materials Database"}, "values": {"mean_charges_e": {"Rb": 0.79, "La": 1.89, "Se": -1.32, "S": -1.37}, "mean_basin_volumes_Å3": {"Rb": 28.9, "La": 22.1, "Se": 40.4, "S": 36.5}}, "ground_state": {"method": "r²SCAN+rVV10", "program": "our DFT code", "energy_above_hull_meV_per_atom": 4, "magnetic_order": "none"}, "run_times": {"this_property": ["Our DFT code, r²SCAN+rVV10 single point with Bader charges (4 atoms, 338 k-points): 18 s on 4 vCPUs (Intel Xeon)."]}}